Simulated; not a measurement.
{"formula": "Ti5Co4In", "space_group": "P4/mmm", "property": "relaxed structure and formation energy", "method": {"name": "r²SCAN", "program": "dft", "known_error": "On magnetic metals in our tests, it missed measured formation enthalpies by 0.08 eV per atom and volumes by 2% on average. Its competing phases and elements may have used any of our builds. Put on one zero, their energies agreed within 0.13 meV per atom in nine of ten, but about one magnetic run in fifty ended in another state."}, "notes": ["A learned potential took the relaxation's first steps, and DFT finished it. No distortion of lower symmetry was looked for, except any that an order of spins or orbitals brings, so the crystal may be unstable against one.", "The hull is built from a list of measured and predicted phases of these elements, in the same method. Most of those were relaxed by a learned potential and then loosely by DFT, which in a few left the potential's cell as it was.", "In our tests the cohesive energies of 22 transition metals missed by 0.4 eV per atom on average, and a compound carries its elements' errors in proportion.", "The states at the Fermi level are averaged over about 0.1 eV.", "A label such as Ti1 counts that element's sites, in the structure's order.", "The formation energy is relative to ω-Ti (lower in r²SCAN than its usual form), ferromagnetic fcc Co (lower in r²SCAN than its usual form) and tetragonal In.", "Our list of phases has no other structure of this formula, so none was compared.", "r²SCAN puts the magnetic metals Cr, Fe and Co too low in energy beside many of their compounds, so one that has been made can seem unstable, most of all where that element is among its competing phases. In our tests, the formation energies of CoSb, Co₂P, Zr₂Co, HfCo₂, FeGe, FeSi and Cr₃Si lay about 0.1 to 0.2 eV per atom above measured ones, but those of Pt's alloys with Cr or Fe (CrPt₃, FePt, FePt₃ and Fe₃Pt) lay about as far below.", "r²SCAN can give a metal moments that are too large, or that the real one lacks, and can choose the wrong order."], "caution": "Some of these results are doubtful; see the notes after them.", "values": {"formation_energy_eV_per_atom": -0.351, "energy_above_hull_meV_per_atom": 28, "cohesive_energy_eV_per_atom": 4.82, "band_gap_eV": 0.0, "states_at_fermi_level_per_eV_per_atom": 0.56, "unenhanced_sommerfeld_coefficient_mJ_per_K2_per_mol_of_atoms": 1.33, "density_g_per_cm3": 6.75, "volume_Å3_per_atom": 14.52, "magnetic_order": "ferromagnetic", "kind_of_order_is_decided_in_this_method": false, "net_moment_μB_per_formula_unit": 4.1, "dimensions_of_bonding": 3, "is_polar": false, "nearest_neighbours_Å": {"Ti–Co": 2.56, "In–In": 2.97}, "neighbours": {"Ti1": "8 Co at 2.58 Å and 6 Ti (4 at 2.97 and 2 at 3.00 Å)", "Ti2": "8 Co (4 at 2.56 and 4 at 2.58 Å) and 6 Ti (4 at 2.97, 1 at 3.00 and 1 at 3.01 Å)", "Ti3": "4 Co at 2.61 Å, 5 Ti (4 at 2.97 and 1 at 3.01 Å) and 4 In at 3.04 Å", "Co1": "8 Ti at 2.58 Å and 6 Co (5 at 2.97 and 1 at 3.00 Å)", "Co2": "8 Ti (4 at 2.56 and 4 at 2.61 Å) and 5 Co at 2.97 Å", "In": "4 In at 2.97 Å and 8 Ti at 3.04 Å [cuboctahedron]"}, "shortest_distances_of_other_pairs_Å": {"Co–In": 3.75}, "lowest_mixture_of_other_formulas": [{"formula": "TiCo", "space_group": "Pm-3m", "share_of_atoms": 0.8, "formation_energy_eV_per_atom": -0.408, "structure_is_from": "the Materials Project"}, {"formula": "TiIn", "space_group": "P4/mmm", "share_of_atoms": 0.2, "formation_energy_eV_per_atom": -0.263, "structure_is_from": "the Materials Project"}], "energy_above_that_mixture_meV_per_atom": 28}, "structure": {"cell": {"a": 2.973, "c": 16.426}, "sites": [["Ti", "1a", 0, 0, 0], ["Ti", "2g", 0, 0, 0.1827], ["Ti", "2g", 0, 0, 0.3661], ["Co", "2h", 0.5, 0.5, 0.0912], ["Co", "2h", 0.5, 0.5, 0.2719], ["In", "1d", 0.5, 0.5, 0.5]], "relaxed_in": "r²SCAN", "before_relaxation": {"source": "a calculated one from the Alexandria database", "space_group": "P4/mmm", "cell": {"a": 2.957, "c": 16.389}, "sites": [["Ti", "1a", 0, 0, 0], ["Ti", "2g", 0, 0, 0.1814], ["Ti", "2g", 0, 0, 0.3642], ["Co", "2h", 0.5, 0.5, 0.0891], ["Co", "2h", 0.5, 0.5, 0.2672], ["In", "1d", 0.5, 0.5, 0.5]]}}, "notes_on_the_results": {"notes": ["The relaxed crystal is itself among the listed phases, one from Alexandria.", "The magnetic order is undecided, since the lowest states are too close to rank with confidence."]}, "run_times": {"relaxation_and_ground_state": ["The learned potential PET-OMat, first guess at the structure, which DFT may not use (10 atoms): 12 s on 4 vCPUs (AMD EPYC).", "r²SCAN single point, 12 runs (10 atoms): from 11 s (64 k-points, spin-polarised) to 75 s (507 k-points, spin-polarised, light settings) on 4 vCPUs (AMD EPYC), summing to 6.1 min.", "r²SCAN single point, 23 runs (spin-polarised): from 14 s (20 atoms, 196 k-points, light settings) to 92 s (40 atoms, 128 k-points, light settings) on 16 vCPUs (AMD EPYC), summing to 10 min.", "r²SCAN relaxation, 3 runs (spin-polarised): from 17 s (10 atoms, 324 k-points, 7 steps) to 1.7 min (40 atoms, 84 k-points, 5 steps) on 16 vCPUs (AMD EPYC), summing to 3.0 min.", "r²SCAN single point (10 atoms, 507 k-points, spin-polarised, light settings): 38 s on 4 vCPUs (AMD EPYC).", "r²SCAN single point with band energies (10 atoms, 576 k-points, bands at 169 k-points, spin-polarised): 24 s on 16 vCPUs (AMD EPYC).", "Together these used 4.1 vCPU-hours."]}}